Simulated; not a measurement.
{"formula": "Na3Si17", "space_group": "Fd-3m", "property": "the elastic constants, and the bulk, shear and Young's moduli, in a hybrid", "method": {"name": "small strains in a hybrid, starting from the crystal as relaxed in r²SCANh", "program": "dft", "run_in": "r²SCANh", "in_general": "The crystal is strained slightly along each independent direction, in the hybrid that relaxed it and its own magnetic order. Each cell's atoms are relaxed on a coarse k-mesh, and r²SCAN's change of stress on a fine one corrects for that, except in a magnetic or correlated insulator, or where a strain nearly closes r²SCAN's gap. The moduli are Hill's means at 0 K. The DFT code relaxes the crystal and each strained cell's atoms, and gives the stresses. Our own scripts combine them and fit the constants."}, "values": {"bulk_modulus_in_GPa": null, "shear_modulus_in_GPa": null, "Young's_modulus_in_GPa": null}, "structure": {"origin_choice": 2, "cell": {"a": 14.683}, "sites": [["Na", "8a", 0.125, 0.125, 0.125], ["Na", "16d", 0.5, 0.5, 0.5], ["Si", "8b", 0.375, 0.375, 0.375], ["Si", "32e", 0.282, 0.282, 0.282], ["Si", "96g", 0.0672, 0.0672, 0.8712]], "relaxed_in": "r²SCANh", "starting_structure": "a measured one from the Crystallography Open Database"}, "notes_on_the_results": {"notes": ["There are no elastic constants in r²SCANh. The strained cells are first relaxed in r²SCAN, from the hybrid's structure. There a strain of about 2% moves atoms by up to 0.52 Å, too far for the stresses to be taken as linear in it. So in that functional, and at that lattice, the crystal is very soft along that motion, or unstable."]}, "run_times": {"this_calculation": ["r²SCAN relaxation in a fixed cell for the elastic constants, 3 runs (40 atoms, 6×6×6 k-mesh): from 20 s (3 steps) to 3.7 min (11 steps) on 16 vCPUs (AMD EPYC), summing to 7.5 min."]}}